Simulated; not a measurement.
{"subject": "A step of wet etching: the Si–Si bond of SiH₂F–SiH₃, attacked in water by OH⁻, with 3 further water molecules", "context": "The cluster is a free molecule that stands for one site of silicon, with no lattice to hold it. The etchant is met in TMAH, KOH and ammonia baths. Clusters and etchants are crossed systematically, so this needn't be a workable etch, and one step's rate isn't a film's etch rate.", "cluster_smiles": "F[SiH2:1][SiH3:2]", "etchant_smiles": "[OH-:3]", "numbered_atoms": "1 is the centre, 2 leaves it, and 3 or an atom like it attacks. Protons on N, O, S and halogens are free to move, so the names are of the starting forms.", "total_charge": -1, "method": {"search": "A learned potential (OrbMol-v2), with a correction for the solvent that we fitted to DFT, searched at random for the complexes, intermediates and saddles, with protons passing directly or by way of the other molecules. It kept only paths on which the named etchant breaks the named bond, though a water may bind the centre too, and which leave the cluster's other bonds whole. So an attack by another of the molecules, on another bond or on a capping group may be faster. Most of that search ran on a quicker network that we taught to copy the potential, which then refined the lowest. All structures are closed shells, so no path by way of radicals, or of the solid's own electrons and holes, was searched.", "structures_and_vibrations": "B3LYP-D4 in PySCF, in a C-PCM continuum of water with SMD's radii (but at least 2 Å for metals), then converged the lowest candidates, followed each saddle downhill to both its ends by relaxations in short steps, and gave the vibrations, by differences of its forces. Its basis is def2-SVP on H to F, and def2-TZVP on heavier atoms without the main groups' f functions, with diffuse functions on N, chalcogens and halogens. Every structure, vibration and energy here is from DFT or beyond. ", "energies": "Final energies are single points by PySCF, in the def2-TZVPD basis with density fitting, in SMD's continuum of water at 25 °C, with SMD18's radii for Br and I and at least 2 Å for each metal. Elements past Kr have def2's scalar-relativistic core potentials, and there is no other relativity, no spin–orbit coupling and no counterpoise correction. The second continuum is C-PCM, with 1.2 times the van der Waals radii (1.32 Å for H, and at least 2.4 Å for metals) and no surface tensions. The values in a vacuum are on the same structures. There most ions with two or more negative charges don't bind their last electrons, which only the basis holds in. CCSD(T) is a composite estimate of its basis limit in a vacuum, with ωB97M-V's solvation energy added: Hartree–Fock in quadruple zeta, MP2's correlation extrapolated from triple and quadruple zeta (both by PySCF), and Psi4's DLPNO-CCSD(T) less its local MP2 in triple zeta, with its normal cut-offs, but for a tight one on pairs and looser ones on triples. The bases are jun-cc-pV(n+d)Z for H, B to F and Al to Cl, cc-pwCVnZ for the d block, and aug-cc-pwCVnZ less its highest diffuse shell for the heavier p block, with core potentials from Cu on. The d block's outer cores and the heavier p block's d shells are correlated, and other cores are frozen. On 14 small reactions of ours, the local approximation was 0.014 eV (0.6% of their mean size) from canonical CCSD(T) on average, and at most 0.04 eV (3%), and bound every complex a little too weakly.", "charges_and_bond_orders": "Charges, Wiberg's bond orders (both in intrinsic atomic orbitals) and frontier levels are ωB97M-V's in SMD. Atoms are numbered by their lines in that point's own structure, and angles are in degrees.", "free_energies": "A free energy adds to each method's energy the zero-point and thermal terms of a rigid rotor and harmonic oscillator, with Grimme's free-rotor entropy for soft modes, at 1 mol/L. Each state is the lowest arrangement that was found for it, with no symmetry number or entropy of conformers, so values are for one bond. Changes of conformer and of hydrogen bonds, the moves of protons away from an intermediate's centre or within the reactants' and products' complexes, and a metal's uptake of water are all taken to be fast.", "barriers_and_rates": "The barrier is the largest rise in free energy along the path, from the separate reactants, their complex, or any intermediate that is reached before that rise's top. B3LYP-D4, with estimated thermal terms, judges which minima off the path are so reached. But where such a minimum seemed deep enough to raise the barrier, and its way in lay within about 30 kJ/mol of that top, ωB97M-V at 25 °C settles it for all methods. Every method's barrier is along the path that is lowest by ωB97M-V, which needn't be its own lowest. Rates are Eyring's, with no tunnelling or recrossing. The continuum is that of pure water at 25 °C at every temperature, which is a rough stand-in for a hot or concentrated bath, and its own entropy is counted in the energy. Bringing molecules together costs a gas's entropy here, so a barrier from the separate reactants probably grows too fast with temperature, by roughly 15 kJ/mol in 100 K, and these rates give no reliable activation energy."}, "known_errors": "These calculations missed their check against measurements, in every method. On 31 measured rates of molecules in water, ωB97M-V's barriers are 13 kJ/mol (17%) off on average, which is over a hundredfold in rate. It orders 49 of 53 clearly different pairs of molecules' rates rightly, but its differences are about as far off as the measured ones are large. Against 19 etch rates of Si, Ge and their compounds, each taken as one site's barrier, it's 27 kJ/mol (30%) off, and orders only 16 of 21 clear pairs rightly, so it doesn't predict selectivities. Its 22 activation energies are 30 kJ/mol (51%) too low on average. No molecule tested an oxidation, fluoride's attack on Si, or any bond of Si or Ge but Si–O, and nothing tested HfO₂, ZrO₂, a low-k film or any III–V compound but AlN. For Si–Si and Si–H bonds, ωB97M-V's barriers are 4 kJ/mol (5%) off on average against five etch rates of silicon, in baths with no oxidant. Water's own path also runs in such a bath, so a barrier above water's doesn't mean that this etchant slows the step. In our own tests, three new searches in place of the one, with an earlier and less thorough way of following them up, moved 102 barriers by 4 kJ/mol (6%) on average, 13 of them by over 10, and by at most 26. Converging and vibrating the structures again in a triple-zeta basis on every atom moved 21 smaller cases' barriers by 1.2 kJ/mol (1.4%) on average, and by at most 4. The forces leave out the grid's response. Adding it, on a finer grid, moved 34 structures' free energies by 0.3 kJ/mol on average (0.4% of a typical barrier), and by at most 3.", "separate_reactants": {"about": "The zero of every level is the cluster alone at 1 mol/L, and the etchant together with its waters at 1 mol/L, each in the continuum.", "cluster": {"centre": "Si2", "centre's_charge": 0.93, "centre's_neighbours": [{"atoms": "Si2–Si3", "group": "SiH₃, which leaves", "length_ang": 2.348, "bond_order": 0.98, "charge": 0.37}, {"atoms": "Si2–F1", "group": "F", "length_ang": 1.64, "bond_order": 0.6, "charge": -0.6, "hydrogen_bonds_accepted": 0, "angle_from_the_leaving_atom": 109}, {"atoms": "Si2–H4", "group": "H", "length_ang": 1.483, "bond_order": 0.92, "charge": -0.16, "angle_from_the_leaving_atom": 113}, {"atoms": "Si2–H5", "group": "H", "length_ang": 1.483, "bond_order": 0.92, "charge": -0.16, "angle_from_the_leaving_atom": 113}], "highest_filled_eV": -10.294, "lowest_empty_eV": 0.876}, "etchant_with_its_waters": {"molecules": "OH⁻ + 3 H₂O", "highest_filled_eV": -9.85}}, "mechanism": "associative: the centre takes a new group, and the bond breaks afterwards", "lowest_path_found": [{"point": "held point 1", "what": "No lower saddle was found for this part, in which Si2–O4 forms and H16 moves from O4 to O6. In its place this is the structure relaxed with Si2–O4 held apart, from which DFT falls to the bonded side when it's let go.", "force_left_on_that_bond_eV_per_ang": 0.1, "free_energy_at_25_C_kJ_per_mol": {"ωB97M-V": 31.7, "PBE0-D3(BJ)": 32.5, "r²SCAN-D4": 30.8, "LC-ωPBE-D3(BJ)": 32.8, "CCSD(T)": 34.2, "ωB97M-V in C-PCM": 35.9}, "energy_without_thermal_terms_by_ωB97M-V_kJ_per_mol": -20.9, "centre": "Si2", "centre's_charge": 0.91, "centre's_neighbours": [{"atoms": "Si2–Si3", "group": "SiH₃, which leaves", "length_ang": 2.351, "bond_order": 0.98, "charge": 0.36}, {"atoms": "Si2–F1", "group": "F", "length_ang": 1.646, "bond_order": 0.59, "charge": -0.6, "hydrogen_bonds_accepted": 0, "angle_from_the_leaving_atom": 107}, {"atoms": "Si2–O4", "group": "OH₂", "length_ang": 3.367, "bond_order": 0.04, "charge": -0.87, "hydrogen_bonds_accepted": 0, "angle_from_the_leaving_atom": 80}, {"atoms": "Si2–H8", "group": "H", "length_ang": 1.479, "bond_order": 0.92, "charge": -0.16, "angle_from_the_leaving_atom": 115}, {"atoms": "Si2–H9", "group": "H", "length_ang": 1.482, "bond_order": 0.92, "charge": -0.16, "angle_from_the_leaving_atom": 113}]}, {"point": "intermediate 1", "what": "an adduct", "molecules": "Si₂H₆OF⁻ + 3 H₂O", "free_energy_at_25_C_kJ_per_mol": {"ωB97M-V": -22.1, "PBE0-D3(BJ)": -14.1, "r²SCAN-D4": -16.7, "LC-ωPBE-D3(BJ)": -17.2, "CCSD(T)": -14.4, "ωB97M-V in C-PCM": -25.9}, "energy_without_thermal_terms_by_ωB97M-V_kJ_per_mol": -93.6, "centre": "Si2", "centre's_charge": 0.92, "centre's_neighbours": [{"atoms": "Si2–Si3", "group": "SiH₃, which leaves", "length_ang": 2.361, "bond_order": 0.94, "charge": 0.29}, {"atoms": "Si2–F1", "group": "F", "length_ang": 1.868, "bond_order": 0.35, "charge": -0.68, "hydrogen_bonds_accepted": 1, "angle_from_the_leaving_atom": 85}, {"atoms": "Si2–O6", "group": "OH", "length_ang": 1.807, "bond_order": 0.52, "charge": -0.92, "hydrogen_bonds_accepted": 1, "angle_from_the_leaving_atom": 97}, {"atoms": "Si2–H8", "group": "H", "length_ang": 1.491, "bond_order": 0.9, "charge": -0.2, "angle_from_the_leaving_atom": 117}, {"atoms": "Si2–H9", "group": "H", "length_ang": 1.486, "bond_order": 0.9, "charge": -0.2, "angle_from_the_leaving_atom": 123}]}, {"point": "saddle 1", "what": "Between the two ends of its descents, Si2–Si3 breaks.", "unstable_mode_per_cm": "91i", "that_mode_mostly_changes": ["Si2–Si3"], "free_energy_at_25_C_kJ_per_mol": {"ωB97M-V": -4.4, "PBE0-D3(BJ)": 2.7, "r²SCAN-D4": -0.1, "LC-ωPBE-D3(BJ)": 15.2, "CCSD(T)": 5.9, "ωB97M-V in C-PCM": -11.3}, "energy_without_thermal_terms_by_ωB97M-V_kJ_per_mol": -65.5, "centre": "Si2", "centre's_charge": 1.35, "centre's_neighbours": [{"atoms": "Si2–Si3", "group": "SiH₃, which leaves", "length_ang": 3.082, "bond_order": 0.29, "charge": -0.22}, {"atoms": "Si2–F1", "group": "F", "length_ang": 1.664, "bond_order": 0.53, "charge": -0.63, "hydrogen_bonds_accepted": 0, "angle_from_the_leaving_atom": 166}, {"atoms": "Si2–O7", "group": "OH", "length_ang": 1.64, "bond_order": 0.78, "charge": -0.94, "hydrogen_bonds_accepted": 0, "angle_from_the_leaving_atom": 91}, {"atoms": "Si2–H8", "group": "H", "length_ang": 1.477, "bond_order": 0.84, "charge": -0.21, "angle_from_the_leaving_atom": 67}, {"atoms": "Si2–H9", "group": "H", "length_ang": 1.473, "bond_order": 0.86, "charge": -0.22, "angle_from_the_leaving_atom": 84}], "other_imaginary_modes_counted_as_real_per_cm": ["18i"]}, {"point": "intermediate 2", "what": "an intermediate with the bond broken and a new group on the centre", "molecules": "SiH₃OF + SiH₃⁻ + 3 H₂O", "free_energy_at_25_C_kJ_per_mol": {"ωB97M-V": -12.0, "PBE0-D3(BJ)": -4.5, "r²SCAN-D4": -10.4, "LC-ωPBE-D3(BJ)": 10.4, "CCSD(T)": -6.8, "ωB97M-V in C-PCM": -17.2}, "energy_without_thermal_terms_by_ωB97M-V_kJ_per_mol": -68.4, "centre": "Si2", "centre's_charge": 1.43, "centre's_neighbours": [{"atoms": "Si2–Si3", "group": "SiH₃, which leaves", "length_ang": 4.159, "bond_order": 0, "charge": -0.2}, {"atoms": "Si2–F1", "group": "F", "length_ang": 1.639, "bond_order": 0.58, "charge": -0.59, "hydrogen_bonds_accepted": 1, "angle_from_the_leaving_atom": 96}, {"atoms": "Si2–O7", "group": "OH", "length_ang": 1.622, "bond_order": 0.83, "charge": -0.92, "hydrogen_bonds_accepted": 1, "angle_from_the_leaving_atom": 43}, {"atoms": "Si2–H8", "group": "H", "length_ang": 1.476, "bond_order": 0.88, "charge": -0.2, "angle_from_the_leaving_atom": 78}, {"atoms": "Si2–H9", "group": "H", "length_ang": 1.474, "bond_order": 0.89, "charge": -0.18, "angle_from_the_leaving_atom": 151}]}, {"point": "saddle 2", "what": "Between the two ends of its descents, H18 moves from O7 to Si3.", "unstable_mode_per_cm": "442i", "that_mode_mostly_changes": ["Si3–H18", "O7–H18"], "free_energy_at_25_C_kJ_per_mol": {"ωB97M-V": -13.0, "PBE0-D3(BJ)": -7.3, "r²SCAN-D4": -15.4, "LC-ωPBE-D3(BJ)": 7.7, "CCSD(T)": -7.3, "ωB97M-V in C-PCM": -17.9}, "energy_without_thermal_terms_by_ωB97M-V_kJ_per_mol": -64.7, "note": "By ωB97M-V, with the thermal terms, it lies under a neighbouring minimum, and so is no barrier from that side.", "centre": "Si2", "centre's_charge": 1.42, "centre's_neighbours": [{"atoms": "Si2–Si3", "group": "SiH₃, which leaves", "length_ang": 4.112, "bond_order": 0, "charge": -0.12}, {"atoms": "Si2–F1", "group": "F", "length_ang": 1.643, "bond_order": 0.58, "charge": -0.59, "hydrogen_bonds_accepted": 1, "angle_from_the_leaving_atom": 100}, {"atoms": "Si2–O7", "group": "OH", "length_ang": 1.616, "bond_order": 0.86, "charge": -0.94, "hydrogen_bonds_accepted": 1, "angle_from_the_leaving_atom": 42}, {"atoms": "Si2–H8", "group": "H", "length_ang": 1.478, "bond_order": 0.88, "charge": -0.21, "angle_from_the_leaving_atom": 77}, {"atoms": "Si2–H9", "group": "H", "length_ang": 1.476, "bond_order": 0.89, "charge": -0.19, "angle_from_the_leaving_atom": 149}], "other_changing_bonds": [{"atoms": "Si3–H18", "length_ang": 1.967, "bond_order": 0.41}, {"atoms": "O7–H18", "length_ang": 1.132, "bond_order": 0.5}], "other_imaginary_modes_counted_as_real_per_cm": ["41i"]}, {"point": "the products' complex", "molecules": "SiH₂OF⁻ + SiH₄ + 3 H₂O", "free_energy_at_25_C_kJ_per_mol": {"ωB97M-V": -123.4, "PBE0-D3(BJ)": -101.8, "r²SCAN-D4": -116.4, "LC-ωPBE-D3(BJ)": -107.3, "CCSD(T)": -119.7, "ωB97M-V in C-PCM": -126.4}, "energy_without_thermal_terms_by_ωB97M-V_kJ_per_mol": -181.6, "centre": "Si2", "centre's_charge": 1.4, "centre's_neighbours": [{"atoms": "Si2–Si3", "group": "SiH₄, which leaves", "length_ang": 3.943, "bond_order": 0, "charge": 0.57}, {"atoms": "Si2–F1", "group": "F", "length_ang": 1.651, "bond_order": 0.57, "charge": -0.62, "hydrogen_bonds_accepted": 0}, {"atoms": "Si2–O7", "group": "O", "length_ang": 1.582, "bond_order": 1.0, "charge": -1.07, "hydrogen_bonds_accepted": 2}, {"atoms": "Si2–H8", "group": "H", "length_ang": 1.488, "bond_order": 0.84, "charge": -0.24}, {"atoms": "Si2–H9", "group": "H", "length_ang": 1.488, "bond_order": 0.85, "charge": -0.24}]}], "barrier": {"at_25_C_kJ_per_mol": {"ωB97M-V": 31.7, "PBE0-D3(BJ)": 32.5, "r²SCAN-D4": 30.8, "LC-ωPBE-D3(BJ)": 32.8, "CCSD(T)": 34.2, "ωB97M-V in C-PCM": 35.9}, "range_over_the_methods_kJ_per_mol": 5.1, "that_range_as_percent_of_ωB97M-V's_barrier": 16, "by_ωB97M-V_it_runs": "from the separate reactants to held point 1", "its_parts_by_ωB97M-V_kJ_per_mol": {"energy_in_a_vacuum": -50.4, "the_continuum": 29.5, "zero_point_energy": 4.9, "thermal_enthalpy": 1.1, "minus_T_times_entropy": 46.7}, "the_same_rise_by_the_structures'_B3LYP-D4_kJ_per_mol": 33.8}, "rates": [{"celsius": 25, "barrier_by_ωB97M-V_kJ_per_mol": 31.7, "log10_of_the_rate_per_second_with_1_mol_per_L_of_etchant": {"ωB97M-V": 7.2, "PBE0-D3(BJ)": 7.1, "r²SCAN-D4": 7.4, "LC-ωPBE-D3(BJ)": 7.1, "CCSD(T)": 6.8, "ωB97M-V in C-PCM": 6.5}, "log10_of_the_dilute_rate_constant_from_the_separate_reactants_by_ωB97M-V_L_per_mol_s": 7.2}, {"celsius": 80, "barrier_by_ωB97M-V_kJ_per_mol": 40.6, "log10_of_the_rate_per_second_with_1_mol_per_L_of_etchant": {"ωB97M-V": 6.9, "PBE0-D3(BJ)": 6.7, "r²SCAN-D4": 7.0, "LC-ωPBE-D3(BJ)": 6.7, "CCSD(T)": 6.5, "ωB97M-V in C-PCM": 6.2}}], "no_reactants'_complex": "By ωB97M-V at 25 °C, the lowest that was found lies above both the separate reactants and a saddle or held point that leads on from it, so it's left out, and the path starts from the separate reactants.", "another_path": {"mechanism": "associative: the centre takes a new group, and the bond breaks afterwards", "points": ["held point 1", "intermediate 1", {"point": "saddle 3", "what": "Between the two ends of its descents, Si2–Si3 breaks and H13 moves from O4 to Si3.", "unstable_mode_per_cm": "85i", "that_mode_mostly_changes": ["Si2–Si3", "Si3–H13"], "free_energy_at_25_C_kJ_per_mol": {"ωB97M-V": 3.4, "PBE0-D3(BJ)": 14.0, "r²SCAN-D4": 13.0, "LC-ωPBE-D3(BJ)": 27.0, "CCSD(T)": 7.9, "ωB97M-V in C-PCM": -3.8}, "energy_without_thermal_terms_by_ωB97M-V_kJ_per_mol": -54.0, "centre": "Si2", "centre's_charge": 1.39, "centre's_neighbours": [{"atoms": "Si2–Si3", "group": "SiH₃, which leaves", "length_ang": 3.355, "bond_order": 0.17, "charge": -0.27}, {"atoms": "Si2–F1", "group": "F", "length_ang": 1.635, "bond_order": 0.59, "charge": -0.6, "hydrogen_bonds_accepted": 0, "angle_from_the_leaving_atom": 175}, {"atoms": "Si2–O4", "group": "OH", "length_ang": 1.662, "bond_order": 0.7, "charge": -0.88, "hydrogen_bonds_accepted": 2, "angle_from_the_leaving_atom": 74}, {"atoms": "Si2–H8", "group": "H", "length_ang": 1.472, "bond_order": 0.87, "charge": -0.2, "angle_from_the_leaving_atom": 77}, {"atoms": "Si2–H9", "group": "H", "length_ang": 1.472, "bond_order": 0.87, "charge": -0.19, "angle_from_the_leaving_atom": 78}], "other_changing_bonds": [{"atoms": "Si3–H13", "length_ang": 2.483, "bond_order": 0.1}], "other_imaginary_modes_counted_as_real_per_cm": ["14i"]}, "the products' complex"], "barrier_at_25_C_kJ_per_mol": {"ωB97M-V": 31.7, "PBE0-D3(BJ)": 32.5, "r²SCAN-D4": 30.8, "LC-ωPBE-D3(BJ)": 44.2, "CCSD(T)": 34.2, "ωB97M-V in C-PCM": 35.9}}, "net_reaction": {"about": "That bond's reaction with the neutral reagent, between separate molecules in the continuum with no explicit water, each at 1 mol/L but for water, which is pure. Against eight measured equilibria, ωB97M-V's net reactions are 28 kJ/mol (109%) too favourable for the four in which HF replaces a borate's OH, and 6 (47%) off on average for the rest.", "smiles": "F[SiH2][SiH3] + O >> O[SiH2]F + [SiH4]", "free_energy_at_25_C_kJ_per_mol": {"ωB97M-V": -121.2, "PBE0-D3(BJ)": -100.6, "r²SCAN-D4": -114.8, "LC-ωPBE-D3(BJ)": -107.1, "CCSD(T)": -116.6, "ωB97M-V in C-PCM": -125.6}, "energy_without_thermal_terms_by_ωB97M-V_kJ_per_mol": -107.8}, "other_saddles_or_held_points": {"about": "These are the structures' own B3LYP-D4 energies, with no thermal terms, above the separate reactants. None is on the paths above.", "list": [{"between": ["intermediate 1", "an adduct"], "is_a_saddle": true, "energy_kJ_per_mol": -30.3, "changing_bonds_ang": ["O–H 1.26", "O–H 1.03", "O–H 1.55", "O–H 1.18"]}, {"between": ["the reactants' complex", "an adduct"], "is_a_saddle": false, "energy_kJ_per_mol": -16.0, "changing_bonds_ang": ["Si–O 3.37"]}]}, "starts_in_the_search": 8246, "doubts": ["Some of these results are doubtful; see the notes after them."], "series": ["Si–SiH₃, with H or F on the centre, in which what changes is the number of F groups on the centre", "SiH₂F–SiH₃ with each etchant"], "structures_ang": {"the separate cluster": ["F 0.768 0.328 -2.106", "Si 0.997 -0.154 -0.556", "Si -1.007 0.138 0.632", "H 2.106 0.674 -0.023", "H 1.417 -1.574 -0.622", "H -2.090 -0.667 0.011", "H -0.794 -0.316 2.031", "H -1.397 1.571 0.634"], "held point 1": ["F 0.721 -2.285 2.946", "Si 1.118 -1.147 1.825", "Si -0.588 0.470 1.857", "O 2.168 0.896 -0.637", "O -1.135 -2.010 -1.428", "O 0.023 0.264 -1.969", "O -1.882 2.005 -1.562", "H 1.254 -1.887 0.551", "H 2.430 -0.611 2.258", "H -0.100 1.752 1.293", "H -0.990 0.691 3.272", "H -1.772 0.010 1.091", "H 1.943 1.702 -0.151", "H -0.470 -2.548 -0.974", "H -0.660 -1.135 -1.641", "H 1.325 0.662 -1.162", "H 0.239 0.276 -2.913", "H -1.144 1.322 -1.723", "H -2.481 1.576 -0.934"], "intermediate 1": ["F -0.724 -2.060 -1.287", "Si -1.073 -1.176 0.321", "Si -1.530 0.689 -1.054", "O 0.846 1.353 1.955", "O 1.848 -1.383 -1.968", "O -1.248 -0.320 1.903", "O 2.380 0.831 -0.283", "H -2.194 -2.132 0.551", "H 0.299 -1.574 0.728", "H -0.368 1.066 -1.909", "H -2.651 0.396 -1.997", "H -1.923 1.924 -0.310", "H 1.359 1.172 2.756", "H 2.011 -0.624 -1.365", "H 0.928 -1.660 -1.767", "H 0.052 0.750 2.010", "H -2.096 0.130 2.032", "H 2.268 1.624 -0.828", "H 1.816 0.995 0.513"], "saddle 1": ["F -3.085 2.287 -0.951", "Si -1.741 1.632 -0.220", "Si 0.829 1.095 1.395", "O 1.301 -0.265 -1.886", "O 0.944 -2.765 -0.846", "O -0.797 -1.832 1.049", "O -1.143 0.816 -1.511", "H -1.038 2.866 0.186", "H -2.395 0.837 0.833", "H 1.873 0.206 2.066", "H 1.776 1.872 0.490", "H 0.679 2.130 2.501", "H 1.970 0.201 -1.362", "H 1.266 -1.180 -1.507", "H 0.306 -2.505 -0.133", "H 1.705 -3.143 -0.378", "H -0.511 -0.880 1.081", "H -1.711 -1.807 0.725", "H -0.227 0.436 -1.532"], "intermediate 2": ["F 1.512 -0.650 -2.152", "Si 1.540 -1.827 -1.012", "Si -2.175 -0.953 0.641", "O 1.724 1.167 1.494", "O -0.587 2.359 0.570", "O -0.150 1.800 -2.129", "O 0.962 -1.243 0.387", "H 0.706 -2.911 -1.565", "H 2.961 -2.188 -0.858", "H -2.645 0.450 1.030", "H -3.040 -1.730 1.621", "H -3.041 -1.114 -0.599", "H 1.782 1.069 2.457", "H 0.232 1.977 0.969", "H -1.287 1.721 0.799", "H 1.522 0.263 1.156", "H 0.390 0.993 -2.126", "H -0.102 -1.183 0.495", "H -0.304 2.000 -1.176"], "saddle 2": ["F 1.618 -1.082 -1.880", "Si 1.105 -2.177 -0.768", "Si -2.379 -0.366 0.456", "O 0.548 1.647 -2.206", "O -0.015 2.470 0.400", "O 1.782 0.775 1.618", "O 0.538 -1.408 0.535", "H 0.063 -2.959 -1.467", "H 2.304 -2.972 -0.440", "H -3.151 -0.457 -0.847", "H -2.527 1.130 0.707", "H -3.443 -0.865 1.415", "H 0.347 1.942 -1.287", "H 0.628 1.912 0.903", "H -0.879 2.057 0.577", "H 0.904 0.750 -2.102", "H 1.377 -0.065 1.287", "H -0.538 -1.056 0.516", "H 1.719 0.723 2.583"], "the products' complex": ["F -1.702 3.430 -0.610", "Si -0.611 2.359 0.013", "Si 2.241 -0.252 0.782", "O -1.190 -2.818 -0.701", "O -0.315 -0.660 -2.288", "O -1.762 -1.006 1.391", "O -1.029 0.863 -0.287", "H 0.663 2.783 -0.628", "H -0.591 2.707 1.460", "H 1.785 0.951 1.519", "H 3.604 -0.615 1.248", "H 2.286 0.036 -0.671", "H -1.414 -2.280 0.091", "H -0.843 -2.147 -1.331", "H -0.554 -0.024 -1.541", "H 0.652 -0.625 -2.344", "H -1.062 -1.077 2.057", "H -1.477 -0.244 0.795", "H 1.319 -1.382 1.045"], "saddle 3": ["F 2.617 -0.577 -0.266", "Si 1.723 0.783 -0.424", "Si -0.335 3.419 -0.678", "O 0.200 0.187 -0.132", "O -1.152 -3.683 0.705", "O -0.808 -2.074 -1.593", "O -0.476 -1.399 2.078", "H 2.240 1.692 0.613", "H 1.956 1.229 -1.807", "H -1.209 3.898 -1.834", "H 0.898 4.256 -1.010", "H -0.907 4.337 0.398", "H -0.397 0.982 -0.209", "H -0.932 -2.909 1.280", "H -2.081 -3.882 0.899", "H -0.476 -1.271 -1.147", "H -0.970 -2.699 -0.853", "H 0.310 -1.480 2.640", "H -0.201 -0.811 1.339"]}, "notes_on_the_results": {"doubts": ["The highest point of the climb is held point 1, and no saddle, so the barrier is only a rough one."]}, "run_times": ["search by a learned potential (OrbMol-v2) plus a model of solvation, 2 runs (11 to 19 atoms): 298 to 1,031 s each on 16 vCPUs (AMD EPYC, Intel Xeon).", "convergence of saddles, with the descents to their ends, by B3LYP-D4 in C-PCM water, in PySCF, 6 runs (19 atoms): 230 to 446 s each on 8 vCPUs (AMD EPYC, Intel Xeon).", "relaxation of the lowest candidates by B3LYP-D4 in C-PCM water, in PySCF, 4 runs (19 atoms): 172 to 334 s each on 8 vCPUs (AMD EPYC, Intel Xeon).", "vibrations by B3LYP-D4 in C-PCM water, in PySCF, 8 runs (19 atoms): 184 to 297 s each on 16 vCPUs (AMD EPYC, Intel Xeon).", "search by a learned potential (OrbMol-v2) plus a model of solvation, 4 runs (3 to 8 atoms): 10 to 99 s each on 4 vCPUs (AMD EPYC).", "relaxation of the lowest candidates by B3LYP-D4 in C-PCM water, in PySCF, 5 runs (3 to 11 atoms): 15 to 108 s each on 4 vCPUs (AMD EPYC, Intel Xeon).", "vibrations by B3LYP-D4 in C-PCM water, in PySCF, 5 runs (3 to 11 atoms): 7 to 101 s each on 4 vCPUs (AMD EPYC).", "def2-TZVPD single points in PySCF, in four functionals in SMD water, and in ωB97M-V also in C-PCM and a vacuum, 13 runs (3 to 19 atoms): 18 to 307 s each on 4 vCPUs (AMD EPYC)."]}